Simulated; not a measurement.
{"formula": "LaAuZn4", "space_group": "Cmcm", "property": "relaxed structure and formation energy", "method": {"name": "r²SCAN", "program": "our DFT code", "known_error": "On alloys and other crystals with few anions or none in our tests, it missed measured formation enthalpies by 0.05 eV per atom and volumes by 1.5% on average. Its competing phases and elements may have used any of our builds. Put on one zero, their energies agreed within 0.13 meV per atom in nine of ten, but about one magnetic run in fifty ended in another state."}, "notes": ["A learned potential took the relaxation's first steps, and DFT finished it. No distortion of lower symmetry was looked for, except any that an order of spins or orbitals brings, so the crystal may be unstable against one.", "The values with spin–orbit coupling rest on a further run, with no atom moved. All the others leave it out. In our tests on six compounds, our DFT code and VASP differed by 0.01 eV per atom on average in the coupling's effect on the formation energy.", "The hull is built from a list of measured and predicted phases of these elements, in the same method. Most of those were relaxed by a learned potential and then loosely by DFT, which in a few left the potential's cell as it was.", "In our tests the cohesive energies of 22 transition metals missed by 0.4 eV per atom on average, and a compound carries its elements' errors in proportion.", "The states at the Fermi level are averaged over about 0.1 eV.", "A label such as Zn1 counts that element's sites, in the structure's order.", "The formation energy is relative to double hcp La, fcc Au and hcp Zn.", "Our list of phases has no other structure of this formula, so none was compared."], "structure": {"cell": {"a": 4.429, "b": 15.751, "c": 6.606}, "sites": [["La", "4c", 0, 0.3728, 0.25], ["Au", "4c", 0, 0.7291, 0.25], ["Zn", "4a", 0, 0, 0], ["Zn", "4c", 0, 0.5669, 0.25], ["Zn", "8f", 0, 0.1654, 0.0625]], "relaxed_in": "r²SCAN", "before_relaxation": {"source": "a calculated one from the Alexandria database", "space_group": "Cmcm", "cell": {"a": 4.474, "b": 15.856, "c": 6.699}, "sites": [["La", "4c", 0, 0.3705, 0.25], ["Au", "4c", 0, 0.7279, 0.25], ["Zn", "4a", 0, 0, 0], ["Zn", "4c", 0, 0.5645, 0.25], ["Zn", "8f", 0, 0.1656, 0.0612]]}}, "values": {"formation_energy_eV_per_atom": -0.352, "energy_above_hull_meV_per_atom": 108, "cohesive_energy_eV_per_atom": 2.56, "band_gap_eV": 0.0, "states_at_fermi_level_per_eV_per_atom": 0.55, "unenhanced_sommerfeld_coefficient_mJ_per_K2_per_mol_of_atoms": 1.3, "density_g_per_cm3": 8.61, "volume_Å3_per_atom": 19.2, "magnetic_order": "none", "formation_energy_with_spin_orbit_eV_per_atom": -0.364, "band_gap_with_spin_orbit_eV": 0.0, "states_at_fermi_level_with_spin_orbit_per_eV_per_atom": 0.54, "dimensions_of_bonding": 3, "is_polar": false, "nearest_neighbours_Å": {"Zn–Zn": 2.48, "Au–Zn": 2.55, "La–Zn": 3.06}, "neighbours": {"La": "13 Zn at 3.06 to 3.49 Å and 2 Au at 3.17 Å", "Au": "7 Zn (1 at 2.55, 2 at 2.65 and 4 at 2.73 Å) and 2 La at 3.17 Å", "Zn1": "8 Zn (2 at 2.64, 4 at 2.96 and 2 at 3.30 Å, the nearest two 180° apart) and 4 La at 3.41 Å", "Zn2": "1 Au at 2.55 Å, 8 Zn (4 at 2.96 and 4 at 2.97 Å) and 3 La (1 at 3.06 and 2 at 3.44 Å)", "Zn3": "4 Zn (1 at 2.48, 1 at 2.64 and 2 at 2.97 Å), 3 Au (1 at 2.65 and 2 at 2.73 Å) and 3 La (2 at 3.09 and 1 at 3.49 Å)"}, "lowest_mixture_of_other_formulas": [{"formula": "La3Zn22", "space_group": "I4_1/amd", "share_of_atoms": 0.54, "formation_energy_eV_per_atom": -0.314, "structure_is_from": "the Materials Project"}, {"formula": "La3Au5Zn6", "space_group": "Immm", "share_of_atoms": 0.432, "formation_energy_eV_per_atom": -0.622, "structure_is_by_analogy": true}, {"formula": "La3Au4Zn2", "space_group": "C2/m", "share_of_atoms": 0.028, "formation_energy_eV_per_atom": -0.798, "structure_is_from": "OQMD"}], "energy_above_that_mixture_meV_per_atom": 108}, "notes_on_the_results": {"notes": ["No lower state came from starting with parallel or opposed spins."]}, "run_times": {"relaxation_and_ground_state": ["The learned potential PET-MAD, first guess at the structure, which DFT may not use (12 atoms): 17 s on 4 vCPUs (AMD EPYC).", "Our DFT code, r²SCAN single point, 7 runs (12 atoms): from 16 s (192 k-points, light settings) to 40 s (160 k-points, spin-polarised, light settings) on 4 vCPUs (Intel Xeon), summing to 2.9 min.", "Our DFT code, r²SCAN single point, 5 runs: from 11 s (12 atoms, 384 k-points) to 39 s (24 atoms, 80 k-points, spin-polarised, light settings) on 16 vCPUs, summing to 2.2 min.", "Our DFT code, r²SCAN relaxation (12 atoms, 162 k-points, 6 steps): 13 s on 16 vCPUs (AMD EPYC).", "Our DFT code, r²SCAN single point with band energies (12 atoms, 200 k-points, bands at 190 k-points): 15 s on 16 vCPUs (Intel Xeon).", "Our DFT code, r²SCAN single point with density of states (12 atoms, 135 k-points, 1,080-point k-mesh for the density of states): 9 s on 16 vCPUs (AMD EPYC).", "Our DFT code, r²SCAN+SOC single point with density of states (12 atoms, 135 k-points, 1,080-point k-mesh for the density of states): 57 s on 16 vCPUs (Intel Xeon).", "Together these used 72 vCPU-minutes."]}}